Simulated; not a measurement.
{"formula": "Ni2CoFe3(PO4)6", "space_group": "R3", "property": "Bader charges", "method": {"name": "r²SCAN+U (U = 2.4 eV on Ni, 2.3 eV on Co and 2.5 eV on Fe), with Bader's analysis of the density", "program": "our DFT code", "known_error": "In our tests on over 100 crystals, our DFT code's and VASP's mean charges of an element differed by 0.01 e in the median, and by about 0.3 e at most, in perchlorates, where our DFT code's match a calculation with all the electrons."}, "notes": ["A Bader charge is not an oxidation state: in a salt it's usually smaller, and in an alloy it also counts how the atoms share the space.", "Our own script averages the atoms' charges, and gives any maximum of the density on a bond between two like atoms of a non-metal or metalloid to those atoms.", "Electrons between the atoms, as in an electride, count as an atom's unless the density has a maximum there.", "The remaining notes are on the crystal's structure and ground state.", "r²SCAN+U can choose the wrong magnetic order, or give one to a crystal that really has none."], "caution": "The crystal's structure or ground state is in some doubt; see the notes after the results.", "values": {"mean_charges_e": {"Ni": 1.47, "Co": 1.89, "Fe": 2.07, "P": 3.9, "O": -1.44}, "mean_basin_volumes_Å3": {"Ni": 10.1, "Co": 7.5, "Fe": 7.3, "P": 2.8, "O": 14.9}}, "structure": {"cell": {"a": 8.534, "c": 20.332}, "sites": [["Ni", "3a", 0, 0, -0.0001], ["Ni", "3a", 0, 0, 0.4987], ["Co", "3a", 0, 0, 0.1426], ["Fe", "3a", 0, 0, 0.3543], ["Fe", "3a", 0, 0, 0.6428], ["Fe", "3a", 0, 0, 0.8553], ["P", "9b", 0.0001, 0.2958, 0.2481], ["P", "9b", 0, 0.7032, 0.7492], ["O", "9b", 0.0107, 0.2015, 0.3099], ["O", "9b", 0.0135, 0.8343, 0.4245], ["O", "9b", 0.0054, 0.8053, 0.8111], ["O", "9b", 0.0162, 0.1813, 0.9249], ["O", "9b", 0.1405, 0.675, 0.3542], ["O", "9b", 0.1408, 0.4648, 0.8527], ["O", "9b", 0.1678, 0.4861, 0.239], ["O", "9b", 0.1682, 0.6816, 0.7405]], "relaxed_in": "r²SCAN+U (U = 2.4 eV on Ni, 2.3 eV on Co and 2.5 eV on Fe)", "starting_structure": "a calculated one from the Alexandria database"}, "ground_state": {"method": "r²SCAN+U", "program": "our DFT code", "energy_above_hull_meV_per_atom": 79, "magnetic_order": "ferromagnetic", "kind_of_order_is_decided_in_this_method": false}, "notes_on_the_results": {"notes": ["The remaining notes are on the crystal's structure and ground state.", "The ground state's Fermi level lies about 0.2 eV below a gap of about 1.3 eV, with 2 holes between them for every 36 atoms.", "The crystal comes out as a metal with its U, which suits insulators: a U favours moments, and an order of charges or orbitals that would open a gap can be missed."]}, "run_times": {"this_property": ["Our DFT code, r²SCAN+U single point with Bader charges (36 atoms, 6×6×6 k-mesh, spin-polarised): 3.2 min on 16 vCPUs (AMD EPYC)."]}}